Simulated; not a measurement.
{"material": "amorphous Be₂Nd₂O₅ on GaN", "family": "amorphous insulators on GaN and silicon carbide", "design": {"channel": "GaN", "host": "Be", "guest": "Nd", "share": 0.5, "nitrogen": 0}, "what": "one periodic stack of amorphous Be₂Nd₂O₅ and GaN(0001), with two interfaces", "formula": "Be26Ga120Nd26H18N120O74", "method": "Quenched from the melt with the learned potential PET-MAD, and partly relaxed in r²SCAN (our DFT code) with the channel's inner planes held. The barriers use this stack's line-up, HSE06 edges for the channel, and dielectric-dependent PBE0 edges for the vibrating glass. The channel is two mirrored halves, whose backs are capped with hydrogen and face each other across a gap.", "check_against_measurements": {"summary": "Barriers for holes were compared with 18 photoemission values from three groups, mostly of simple oxides on GaN. A change of insulator within one group's values was 0.63 eV off, against 1.03 eV for predicting no change, but among the metal oxides alone it was hardly better than predicting no change. Barriers for electrons failed the same check (1.6 eV off, no better than no change), and oxynitrides, the interface's own dipole and the other properties are unchecked.", "properties": {"barrier for holes": {"bar": "missed, with an error in a change of 0.63 eV, where 0.5 was allowed and predicting no change gives 1.03", "least_change_taken_as_resolved": "0.65 eV"}}, "failed": {"barrier for electrons": "an error in a change of 1.63 eV, against a bar of 0.50 and 1.60 for predicting no change"}}, "known_limit": "Against 12 measured cases on GaN and SiC, ten of this method's conduction edges were within about 0.8 eV, as often high as low. MgO's was about 3 eV too low, and that of an oxide of Al and Ti 1.5 eV too high. So a change in the barrier for electrons between insulators was no better than predicting none. Where our DFT code holds a lanthanide's 4f shell in the core, it uses pslibrary's PAW files with an added f projector. That projector was set by agreement with VASP, so a repeat in VASP isn't wholly independent.", "caveats": ["The learned potential treated Nd as La. DFT has Nd with its 4f shell in the core, so the edges leave out any 4f levels.", "By our own rule, a cell is partly crystallised if its cations' strongest Bragg peak is over half a perfect crystal's. Glassy ones have 0.15 to 0.4 of it, and some lie between.", "The hybrid's gaps of these glasses can miss those of real films by about 2 eV either way. Silica's is 9.9 eV against a measured 8.9 (Afanas'ev and Stesmans, 2000), and MgO's barriers on GaN are 2.3 eV for holes and 0.1 for electrons, against a measured 1.2 and 2.8 (Supardan and colleagues, 2019)."], "quench_ps": 14.1, "partly_crystallised": false, "strongest_bragg_peak_of_the_cations": 0.182, "barriers_ev": {"electrons": 1.778, "holes": 0.933}, "r2scan_gap_at_one_k_point_ev": 2.143, "largest_force_left_ev_angstrom": 0.121, "structure_from_learned_potential": {"lattice_angstrom": [[9.567, 5.524, 0.0], [-9.567, 5.524, 0.0], [0.0, 0.0, 46.539]], "sites_fractional": [["Ga", 0.9979, 0.496, 0.6039], ["Ga", 0.1643, 0.8303, 0.6026], ["Ga", 0.9972, 0.0012, 0.6017], ["Ga", 0.1702, 0.3315, 0.6038], ["Ga", 0.3312, 0.6643, 0.6058], ["Ga", 0.3297, 0.1651, 0.6021], ["Ga", 0.4974, 0.4962, 0.6038], ["Ga", 0.6614, 0.8316, 0.6021], ["Ga", 0.4965, 0.9977, 0.5997], ["Ga", 0.6648, 0.33, 0.6027], ["Ga", 0.8297, 0.6647, 0.5948], ["Ga", 0.8285, 0.1629, 0.6009], ["N", 0.1637, 0.6631, 0.5904], ["N", 0.3275, 0.9971, 0.5875], ["N", 0.1643, 0.1637, 0.5884], ["N", 0.3337, 0.5005, 0.5897], ["N", 0.4952, 0.8286, 0.5889], ["N", 0.4986, 0.331, 0.5893], ["N", 0.6631, 0.6656, 0.5889], ["N", 0.8288, 0.9958, 0.5875], ["N", 0.6642, 0.1656, 0.588], ["N", 0.8328, 0.4986, 0.5888], ["N", 0.9984, 0.8324, 0.5893], ["N", 0.9995, 0.3311, 0.5898], ["Ga", 0.1671, 0.6662, 0.5478], ["Ga", 0.3324, 0.0, 0.5464], ["Ga", 0.1669, 0.167, 0.5468], ["Ga", 0.3332, 0.5004, 0.5478], ["Ga", 0.4987, 0.8319, 0.5469], ["Ga", 0.4997, 0.333, 0.5472], ["Ga", 0.6641, 0.6666, 0.5461], ["Ga", 0.8326, 0.9994, 0.5463], ["Ga", 0.6665, 0.1666, 0.5463], ["Ga", 0.8336, 0.4979, 0.5461], ["Ga", 0.0021, 0.8352, 0.5461], ["Ga", 0.0007, 0.3331, 0.5474], ["N", 0.0, 0.5, 0.5333], ["N", 0.1667, 0.8333, 0.5333], ["N", 0.0, 0.0, 0.5333], ["N", 0.1667, 0.3333, 0.5333], ["N", 0.3333, 0.6667, 0.5333], ["N", 0.3333, 0.1667, 0.5333], ["N", 0.5, 0.5, 0.5333], ["N", 0.6667, 0.8333, 0.5333], ["N", 0.5, 0.0, 0.5333], ["N", 0.6667, 0.3333, 0.5333], ["N", 0.8333, 0.6667, 0.5333], ["N", 0.8333, 0.1667, 0.5333], ["Ga", 0.0, 0.5, 0.4913], ["Ga", 0.1667, 0.8333, 0.4913], ["Ga", 0.0, 0.0, 0.4913], ["Ga", 0.1667, 0.3333, 0.4913], ["Ga", 0.3333, 0.6667, 0.4913], ["Ga", 0.3333, 0.1667, 0.4913], ["Ga", 0.5, 0.5, 0.4913], ["Ga", 0.6667, 0.8333, 0.4913], ["Ga", 0.5, 0.0, 0.4913], ["Ga", 0.6667, 0.3333, 0.4913], ["Ga", 0.8333, 0.6667, 0.4913], ["Ga", 0.8333, 0.1667, 0.4913], ["N", 0.1667, 0.6667, 0.4775], ["N", 0.3333, 1.0, 0.4775], ["N", 0.1667, 0.1667, 0.4775], ["N", 0.3333, 0.5, 0.4775], ["N", 0.5, 0.8333, 0.4775], ["N", 0.5, 0.3333, 0.4775], ["N", 0.6667, 0.6667, 0.4775], ["N", 0.8333, 1.0, 0.4775], ["N", 0.6667, 0.1667, 0.4775], ["N", 0.8333, 0.5, 0.4775], ["N", 0.0, 0.8333, 0.4775], ["N", 1.0, 0.3333, 0.4775], ["Ga", 0.1667, 0.6667, 0.4355], ["Ga", 0.3333, 1.0, 0.4355], ["Ga", 0.1667, 0.1667, 0.4355], ["Ga", 0.3333, 0.5, 0.4355], ["Ga", 0.5, 0.8333, 0.4355], ["Ga", 0.5, 0.3333, 0.4355], ["Ga", 0.6667, 0.6667, 0.4355], ["Ga", 0.8333, 1.0, 0.4355], ["Ga", 0.6667, 0.1667, 0.4355], ["Ga", 0.8333, 0.5, 0.4355], ["Ga", 0.0, 0.8333, 0.4355], ["Ga", 1.0, 0.3333, 0.4355], ["N", 0.0, 0.5, 0.4217], ["N", 0.1667, 0.8333, 0.4217], ["N", 0.0, 0.0, 0.4217], ["N", 0.1667, 0.3333, 0.4217], ["N", 0.3333, 0.6667, 0.4217], ["N", 0.3333, 0.1667, 0.4217], ["N", 0.5, 0.5, 0.4217], ["N", 0.6667, 0.8333, 0.4217], ["N", 0.5, 0.0, 0.4217], ["N", 0.6667, 0.3333, 0.4217], ["N", 0.8333, 0.6667, 0.4217], ["N", 0.8333, 0.1667, 0.4217], ["Ga", 0.0, 0.5, 0.3797], ["Ga", 0.1667, 0.8333, 0.3797], ["Ga", 0.0, 0.0, 0.3797], ["Ga", 0.1667, 0.3333, 0.3797], ["Ga", 0.3333, 0.6667, 0.3797], ["Ga", 0.3333, 0.1667, 0.3797], ["Ga", 0.5, 0.5, 0.3797], ["Ga", 0.6667, 0.8333, 0.3797], ["Ga", 0.5, 0.0, 0.3797], ["Ga", 0.6667, 0.3333, 0.3797], ["Ga", 0.8333, 0.6667, 0.3797], ["Ga", 0.8333, 0.1667, 0.3797], ["N", 0.1667, 0.6667, 0.3659], ["N", 0.3333, 1.0, 0.3659], ["N", 0.1667, 0.1667, 0.3659], ["N", 0.3333, 0.5, 0.3659], ["N", 0.5, 0.8333, 0.3659], ["N", 0.5, 0.3333, 0.3659], ["N", 0.6667, 0.6667, 0.3659], ["N", 0.8333, 1.0, 0.3659], ["N", 0.6667, 0.1667, 0.3659], ["N", 0.8333, 0.5, 0.3659], ["N", 0.0, 0.8333, 0.3659], ["N", 1.0, 0.3333, 0.3659], ["H", 0.3333, 1.0, 0.344], ["H", 0.1667, 0.1667, 0.344], ["H", 0.3333, 0.5, 0.344], ["H", 0.5, 0.8333, 0.344], ["H", 0.6667, 0.6667, 0.344], ["H", 0.6667, 0.1667, 0.344], ["H", 0.8333, 0.5, 0.344], ["H", 0.0, 0.8333, 0.344], ["H", 1.0, 0.3333, 0.344], ["Ga", 0.0009, 0.4972, 0.0006], ["Ga", 0.1642, 0.8302, 0.998], ["Ga", 0.9971, 0.9995, 0.9985], ["Ga", 0.165, 0.3333, 0.9974], ["Ga", 0.3293, 0.6618, 0.0004], ["Ga", 0.3399, 0.1725, 0.9987], ["Ga", 0.5006, 0.501, 0.0022], ["Ga", 0.6703, 0.8303, 0.0038], ["Ga", 0.4976, 1.0, 0.0012], ["Ga", 0.6692, 0.337, 0.0016], ["Ga", 0.8334, 0.6677, 0.0022], ["Ga", 0.829, 0.1602, 0.9982], ["N", 0.1663, 0.6665, 0.0138], ["N", 0.3301, 0.0001, 0.013], ["N", 0.1675, 0.1673, 0.0114], ["N", 0.3308, 0.4967, 0.0137], ["N", 0.4989, 0.8305, 0.0132], ["N", 0.5014, 0.3348, 0.015], ["N", 0.6658, 0.6636, 0.0163], ["N", 0.8342, 0.0004, 0.0146], ["N", 0.6673, 0.167, 0.0134], ["N", 0.8374, 0.5014, 0.0143], ["N", 0.001, 0.836, 0.0135], ["N", 0.9964, 0.327, 0.0128], ["Ga", 0.1665, 0.6673, 0.0557], ["Ga", 0.3321, 1.0, 0.0552], ["Ga", 0.167, 0.1671, 0.0545], ["Ga", 0.3324, 0.499, 0.0558], ["Ga", 0.4993, 0.8326, 0.0559], ["Ga", 0.4998, 0.333, 0.0563], ["Ga", 0.6666, 0.6657, 0.0573], ["Ga", 0.8347, 0.0012, 0.0562], ["Ga", 0.6675, 0.1668, 0.0556], ["Ga", 0.8342, 0.5002, 0.0562], ["Ga", 0.001, 0.8346, 0.0555], ["Ga", 0.9997, 0.332, 0.0551], ["N", 0.0, 0.5, 0.0696], ["N", 0.1667, 0.8333, 0.0696], ["N", 0.0, 0.0, 0.0696], ["N", 0.1667, 0.3333, 0.0696], ["N", 0.3333, 0.6667, 0.0696], ["N", 0.3333, 0.1667, 0.0696], ["N", 0.5, 0.5, 0.0696], ["N", 0.6667, 0.8333, 0.0696], ["N", 0.5, 0.0, 0.0696], ["N", 0.6667, 0.3333, 0.0696], ["N", 0.8333, 0.6667, 0.0696], ["N", 0.8333, 0.1667, 0.0696], ["Ga", 0.0, 0.5, 0.1116], ["Ga", 0.1667, 0.8333, 0.1116], ["Ga", 0.0, 0.0, 0.1116], ["Ga", 0.1667, 0.3333, 0.1116], ["Ga", 0.3333, 0.6667, 0.1116], ["Ga", 0.3333, 0.1667, 0.1116], ["Ga", 0.5, 0.5, 0.1116], ["Ga", 0.6667, 0.8333, 0.1116], ["Ga", 0.5, 0.0, 0.1116], ["Ga", 0.6667, 0.3333, 0.1116], ["Ga", 0.8333, 0.6667, 0.1116], ["Ga", 0.8333, 0.1667, 0.1116], ["N", 0.1667, 0.6667, 0.1254], ["N", 0.3333, 1.0, 0.1254], ["N", 0.1667, 0.1667, 0.1254], ["N", 0.3333, 0.5, 0.1254], ["N", 0.5, 0.8333, 0.1254], ["N", 0.5, 0.3333, 0.1254], ["N", 0.6667, 0.6667, 0.1254], ["N", 0.8333, 1.0, 0.1254], ["N", 0.6667, 0.1667, 0.1254], ["N", 0.8333, 0.5, 0.1254], ["N", 0.0, 0.8333, 0.1254], ["N", 1.0, 0.3333, 0.1254], ["Ga", 0.1667, 0.6667, 0.1674], ["Ga", 0.3333, 1.0, 0.1674], ["Ga", 0.1667, 0.1667, 0.1674], ["Ga", 0.3333, 0.5, 0.1674], ["Ga", 0.5, 0.8333, 0.1674], ["Ga", 0.5, 0.3333, 0.1674], ["Ga", 0.6667, 0.6667, 0.1674], ["Ga", 0.8333, 1.0, 0.1674], ["Ga", 0.6667, 0.1667, 0.1674], ["Ga", 0.8333, 0.5, 0.1674], ["Ga", 0.0, 0.8333, 0.1674], ["Ga", 1.0, 0.3333, 0.1674], ["N", 0.0, 0.5, 0.1812], ["N", 0.1667, 0.8333, 0.1812], ["N", 0.0, 0.0, 0.1812], ["N", 0.1667, 0.3333, 0.1812], ["N", 0.3333, 0.6667, 0.1812], ["N", 0.3333, 0.1667, 0.1812], ["N", 0.5, 0.5, 0.1812], ["N", 0.6667, 0.8333, 0.1812], ["N", 0.5, 0.0, 0.1812], ["N", 0.6667, 0.3333, 0.1812], ["N", 0.8333, 0.6667, 0.1812], ["N", 0.8333, 0.1667, 0.1812], ["Ga", 0.0, 0.5, 0.2232], ["Ga", 0.1667, 0.8333, 0.2232], ["Ga", 0.0, 0.0, 0.2232], ["Ga", 0.1667, 0.3333, 0.2232], ["Ga", 0.3333, 0.6667, 0.2232], ["Ga", 0.3333, 0.1667, 0.2232], ["Ga", 0.5, 0.5, 0.2232], ["Ga", 0.6667, 0.8333, 0.2232], ["Ga", 0.5, 0.0, 0.2232], ["Ga", 0.6667, 0.3333, 0.2232], ["Ga", 0.8333, 0.6667, 0.2232], ["Ga", 0.8333, 0.1667, 0.2232], ["N", 0.1667, 0.6667, 0.237], ["N", 0.3333, 1.0, 0.237], ["N", 0.1667, 0.1667, 0.237], ["N", 0.3333, 0.5, 0.237], ["N", 0.5, 0.8333, 0.237], ["N", 0.5, 0.3333, 0.237], ["N", 0.6667, 0.6667, 0.237], ["N", 0.8333, 1.0, 0.237], ["N", 0.6667, 0.1667, 0.237], ["N", 0.8333, 0.5, 0.237], ["N", 0.0, 0.8333, 0.237], ["N", 1.0, 0.3333, 0.237], ["H", 0.3333, 1.0, 0.2589], ["H", 0.1667, 0.1667, 0.2589], ["H", 0.3333, 0.5, 0.2589], ["H", 0.5, 0.8333, 0.2589], ["H", 0.6667, 0.6667, 0.2589], ["H", 0.6667, 0.1667, 0.2589], ["H", 0.8333, 0.5, 0.2589], ["H", 0.0, 0.8333, 0.2589], ["H", 1.0, 0.3333, 0.2589], ["O", 0.3617, 0.0166, 0.9054], ["Nd", 0.1013, 0.3759, 0.7817], ["O", 0.6819, 0.7639, 0.8254], ["O", 0.6781, 0.9582, 0.8606], ["O", 0.4643, 0.7875, 0.8338], ["Be", 0.525, 0.3671, 0.9525], ["O", 0.7687, 0.2835, 0.7979], ["Be", 0.8588, 0.5807, 0.8603], ["O", 0.1819, 0.6084, 0.769], ["O", 0.8536, 0.8643, 0.8757], ["Be", 0.2321, 0.2093, 0.7273], ["O", 0.6039, 0.4835, 0.799], ["O", 0.8055, 0.1153, 0.9585], ["O", 0.8055, 0.7367, 0.7603], ["Be", 0.7481, 0.1451, 0.7801], ["Be", 0.2355, 0.173, 0.7731], ["Be", 0.7568, 0.3761, 0.8785], ["O", 0.1646, 0.3646, 0.9578], ["O", 0.1491, 0.0767, 0.7472], ["Be", 0.6167, 0.5193, 0.8975], ["O", 0.3638, 0.2705, 0.8338], ["O", 0.3732, 0.552, 0.7825], ["Nd", 0.5001, 0.4906, 0.753], ["Nd", 0.9752, 0.2591, 0.9215], ["Nd", 0.3863, 0.0401, 0.7373], ["O", 0.3278, 0.1366, 0.6417], ["Be", 0.4678, 0.8031, 0.7253], ["Nd", 0.8306, 0.6611, 0.7144], ["Be", 0.1634, 0.5215, 0.9494], ["O", 0.3891, 0.8682, 0.7045], ["Nd", 0.0977, 0.989, 0.6792], ["O", 0.771, 0.9441, 0.916], ["Nd", 0.347, 0.4492, 0.9205], ["O", 0.9, 0.7151, 0.8435], ["Be", 0.8297, 0.432, 0.6576], ["O", 0.3331, 0.6653, 0.6453], ["O", 0.3754, 0.6247, 0.7246], ["O", 0.6906, 0.3406, 0.6415], ["Nd", 0.1683, 0.0022, 0.933], ["O", 0.5243, 0.5044, 0.6425], ["O", 0.9279, 0.1463, 0.8761], ["O", 0.0733, 0.8129, 0.7985], ["O", 0.8942, 0.4616, 0.8542], ["O", 0.8128, 0.126, 0.64], ["Nd", 0.0121, 0.2944, 0.6692], ["O", 0.4505, 0.8224, 0.7599], ["Nd", 0.8496, 0.6019, 0.7911], ["Nd", 0.1103, 0.1563, 0.8455], ["Be", 0.3423, 0.6529, 0.761], ["O", 0.8273, 0.1152, 0.699], ["Nd", 0.5099, 0.6581, 0.6736], ["O", 0.9452, 0.9455, 0.8214], ["Nd", 0.1798, 0.686, 0.6802], ["O", 0.1829, 0.8609, 0.6424], ["Be", 0.0375, 0.8652, 0.8267], ["O", 0.446, 0.7817, 0.8922], ["O", 0.3758, 0.2113, 0.9593], ["O", 0.2409, 0.3513, 0.733], ["O", 0.1141, 0.4672, 0.7037], ["O", 0.887, 0.9079, 0.7053], ["O", 0.1438, 0.1945, 0.7944], ["O", 0.0661, 0.7893, 0.699], ["Be", 0.3283, 0.9975, 0.6418], ["Be", 0.629, 0.8753, 0.8243], ["O", 0.8095, 0.6621, 0.9632], ["O", 0.8238, 0.4563, 0.6892], ["Nd", 0.6024, 0.0257, 0.6768], ["O", 0.1449, 0.8228, 0.9588], ["O", 0.3161, 0.6435, 0.96], ["O", 0.5251, 0.5127, 0.962], ["O", 0.6263, 0.2501, 0.8605], ["Be", 0.8216, 0.9732, 0.9502], ["Nd", 0.477, 0.5553, 0.8297], ["Nd", 0.5312, 0.2429, 0.8055], ["O", 0.8927, 0.18, 0.7647], ["Nd", 0.9254, 0.9764, 0.7716], ["O", 0.4946, 0.9933, 0.9617], ["O", 0.015, 0.4933, 0.9608], ["O", 0.6197, 0.8558, 0.7084], ["Nd", 0.22, 0.746, 0.8898], ["O", 0.536, 0.3716, 0.9179], ["O", 0.1598, 0.6376, 0.847], ["Be", 0.0425, 0.4861, 0.8453], ["O", 0.0217, 0.7718, 0.9011], ["O", 0.211, 0.2292, 0.8996], ["O", 0.9609, 0.9936, 0.6407], ["Nd", 0.5875, 0.1714, 0.93], ["O", 0.5779, 0.5276, 0.7036], ["O", 0.3948, 0.244, 0.7655], ["Be", 0.8197, 0.9873, 0.6437], ["O", 0.9767, 0.0074, 0.9584], ["Be", 0.5396, 0.9688, 0.7774], ["Nd", 0.7904, 0.2989, 0.7293], ["Nd", 0.2639, 0.7781, 0.8055], ["O", 0.4177, 0.0047, 0.7904], ["O", 0.6693, 0.6632, 0.9172], ["O", 0.8062, 0.324, 0.9064], ["Nd", 0.5144, 0.8252, 0.9389], ["O", 0.6211, 0.1043, 0.756], ["O", 0.691, 0.8166, 0.9641], ["O", 0.4639, 0.9958, 0.6384], ["Be", 0.809, 0.9899, 0.8815], ["O", 0.2999, 0.1744, 0.7023], ["O", 0.4846, 0.4905, 0.8774], ["Nd", 0.7929, 0.1949, 0.8418], ["O", 0.6618, 0.3544, 0.9622], ["O", 0.7815, 0.4818, 0.7485], ["O", 0.1272, 0.9432, 0.8556], ["Be", 0.9898, 0.8343, 0.8737], ["O", 0.6715, 0.9988, 0.8003], ["O", 0.5672, 0.1816, 0.7037], ["O", 0.0517, 0.3615, 0.8317], ["O", 0.1587, 0.5165, 0.914], ["O", 0.6751, 0.8516, 0.6425], ["O", 0.9781, 0.4814, 0.6436], ["Be", 0.8235, 0.8186, 0.8407], ["Nd", 0.509, 0.3233, 0.6744], ["Be", 0.7834, 0.9595, 0.7071], ["O", 0.181, 0.3175, 0.6423], ["Be", 0.6751, 0.6614, 0.9523], ["O", 0.7492, 0.5172, 0.8841], ["Nd", 0.4096, 0.2231, 0.8778], ["Be", 0.7647, 0.807, 0.9041], ["Nd", 0.8902, 0.5673, 0.9324], ["Be", 0.5241, 0.8415, 0.8642], ["Be", 0.2391, 0.4797, 0.7203]]}, "structure_after_r2scan": {"lattice_angstrom": [[9.567, 5.524, 0.0], [-9.567, 5.524, 0.0], [0.0, 0.0, 46.539]], "sites_fractional": [["Ga", 0.9982, 0.4969, 0.6042], ["Ga", 0.1665, 0.8317, 0.6035], ["Ga", 0.9988, 0.0007, 0.6017], ["Ga", 0.1688, 0.3298, 0.6053], ["Ga", 0.3327, 0.6642, 0.6074], ["Ga", 0.3319, 0.1666, 0.6031], ["Ga", 0.4983, 0.4975, 0.6049], ["Ga", 0.6638, 0.8324, 0.6027], ["Ga", 0.4987, 0.9975, 0.6008], ["Ga", 0.6651, 0.3302, 0.604], ["Ga", 0.8311, 0.6656, 0.5954], ["Ga", 0.8299, 0.1617, 0.6024], ["N", 0.1658, 0.664, 0.5911], ["N", 0.3302, 0.9982, 0.5881], ["N", 0.1666, 0.1648, 0.5889], ["N", 0.3329, 0.4995, 0.5906], ["N", 0.4963, 0.8283, 0.5895], ["N", 0.5002, 0.3326, 0.5898], ["N", 0.6639, 0.6656, 0.589], ["N", 0.8303, 0.9965, 0.5877], ["N", 0.6663, 0.1663, 0.5888], ["N", 0.8325, 0.4983, 0.5891], ["N", 0.0007, 0.8322, 0.5891], ["N", 0.9995, 0.331, 0.5903], ["Ga", 0.1675, 0.6663, 0.5483], ["Ga", 0.3329, 0.0003, 0.5469], ["Ga", 0.1674, 0.1676, 0.5472], ["Ga", 0.3329, 0.5002, 0.5485], ["Ga", 0.4986, 0.8317, 0.5475], ["Ga", 0.4998, 0.3333, 0.5477], ["Ga", 0.664, 0.6665, 0.5465], ["Ga", 0.8326, 0.9997, 0.5466], ["Ga", 0.6668, 0.1667, 0.5471], ["Ga", 0.8334, 0.4977, 0.5465], ["Ga", 0.0024, 0.8352, 0.5464], ["Ga", 0.0007, 0.3328, 0.548], ["N", 0.0, 0.5, 0.5333], ["N", 0.1667, 0.8333, 0.5333], ["N", 0.0, 0.0, 0.5333], ["N", 0.1667, 0.3333, 0.5333], ["N", 0.3333, 0.6667, 0.5333], ["N", 0.3333, 0.1667, 0.5333], ["N", 0.5, 0.5, 0.5333], ["N", 0.6667, 0.8333, 0.5333], ["N", 0.5, 0.0, 0.5333], ["N", 0.6667, 0.3333, 0.5333], ["N", 0.8333, 0.6667, 0.5333], ["N", 0.8333, 0.1667, 0.5333], ["Ga", 0.0, 0.5, 0.4913], ["Ga", 0.1667, 0.8333, 0.4913], ["Ga", 0.0, 0.0, 0.4913], ["Ga", 0.1667, 0.3333, 0.4913], ["Ga", 0.3333, 0.6667, 0.4913], ["Ga", 0.3333, 0.1667, 0.4913], ["Ga", 0.5, 0.5, 0.4913], ["Ga", 0.6667, 0.8333, 0.4913], ["Ga", 0.5, 0.0, 0.4913], ["Ga", 0.6667, 0.3333, 0.4913], ["Ga", 0.8333, 0.6667, 0.4913], ["Ga", 0.8333, 0.1667, 0.4913], ["N", 0.1667, 0.6667, 0.4775], ["N", 0.3333, 1.0, 0.4775], ["N", 0.1667, 0.1667, 0.4775], ["N", 0.3333, 0.5, 0.4775], ["N", 0.5, 0.8333, 0.4775], ["N", 0.5, 0.3333, 0.4775], ["N", 0.6667, 0.6667, 0.4775], ["N", 0.8333, 1.0, 0.4775], ["N", 0.6667, 0.1667, 0.4775], ["N", 0.8333, 0.5, 0.4775], ["N", 0.0, 0.8333, 0.4775], ["N", 1.0, 0.3333, 0.4775], ["Ga", 0.1667, 0.6667, 0.4355], ["Ga", 0.3333, 1.0, 0.4355], ["Ga", 0.1667, 0.1667, 0.4355], ["Ga", 0.3333, 0.5, 0.4355], ["Ga", 0.5, 0.8333, 0.4355], ["Ga", 0.5, 0.3333, 0.4355], ["Ga", 0.6667, 0.6667, 0.4355], ["Ga", 0.8333, 1.0, 0.4355], ["Ga", 0.6667, 0.1667, 0.4355], ["Ga", 0.8333, 0.5, 0.4355], ["Ga", 0.0, 0.8333, 0.4355], ["Ga", 1.0, 0.3333, 0.4355], ["N", 0.0, 0.5, 0.4217], ["N", 0.1667, 0.8333, 0.4217], ["N", 0.0, 0.0, 0.4217], ["N", 0.1667, 0.3333, 0.4217], ["N", 0.3333, 0.6667, 0.4217], ["N", 0.3333, 0.1667, 0.4217], ["N", 0.5, 0.5, 0.4217], ["N", 0.6667, 0.8333, 0.4217], ["N", 0.5, 0.0, 0.4217], ["N", 0.6667, 0.3333, 0.4217], ["N", 0.8333, 0.6667, 0.4217], ["N", 0.8333, 0.1667, 0.4217], ["Ga", 0.0, 0.5, 0.3797], ["Ga", 0.1667, 0.8333, 0.3797], ["Ga", 0.0, 0.0, 0.3797], ["Ga", 0.1667, 0.3333, 0.3797], ["Ga", 0.3333, 0.6667, 0.3797], ["Ga", 0.3333, 0.1667, 0.3797], ["Ga", 0.5, 0.5, 0.3797], ["Ga", 0.6667, 0.8333, 0.3797], ["Ga", 0.5, 0.0, 0.3797], ["Ga", 0.6667, 0.3333, 0.3797], ["Ga", 0.8333, 0.6667, 0.3797], ["Ga", 0.8333, 0.1667, 0.3797], ["N", 0.1667, 0.6667, 0.3659], ["N", 0.3333, 1.0, 0.3659], ["N", 0.1667, 0.1667, 0.3659], ["N", 0.3333, 0.5, 0.3659], ["N", 0.5, 0.8333, 0.3659], ["N", 0.5, 0.3333, 0.3659], ["N", 0.6667, 0.6667, 0.3659], ["N", 0.8333, 1.0, 0.3659], ["N", 0.6667, 0.1667, 0.3659], ["N", 0.8333, 0.5, 0.3659], ["N", 0.0, 0.8333, 0.3659], ["N", 1.0, 0.3333, 0.3659], ["H", 0.3333, 1.0, 0.344], ["H", 0.1667, 0.1667, 0.344], ["H", 0.3333, 0.5, 0.344], ["H", 0.5, 0.8333, 0.344], ["H", 0.6667, 0.6667, 0.344], ["H", 0.6667, 0.1667, 0.344], ["H", 0.8333, 0.5, 0.344], ["H", 0.0, 0.8333, 0.344], ["H", 1.0, 0.3333, 0.344], ["Ga", 0.0034, 0.5005, 0.0002], ["Ga", 0.1642, 0.8322, 0.9972], ["Ga", 0.9986, 0.0018, 0.9978], ["Ga", 0.1669, 0.3366, 0.9969], ["Ga", 0.3325, 0.6658, 0.0002], ["Ga", 0.3403, 0.1746, 0.9984], ["Ga", 0.5012, 0.5032, 0.0019], ["Ga", 0.6719, 0.8337, 0.0035], ["Ga", 0.5007, 0.0029, 0.9998], ["Ga", 0.6695, 0.3385, 0.0013], ["Ga", 0.8337, 0.6694, 0.0016], ["Ga", 0.8322, 0.1642, 0.9982], ["N", 0.1686, 0.6697, 0.0136], ["N", 0.3325, 0.002, 0.0122], ["N", 0.1685, 0.17, 0.0113], ["N", 0.3319, 0.4993, 0.0136], ["N", 0.501, 0.8341, 0.0131], ["N", 0.5022, 0.337, 0.0149], ["N", 0.6668, 0.6661, 0.016], ["N", 0.8362, 0.0032, 0.0145], ["N", 0.669, 0.1693, 0.0132], ["N", 0.8385, 0.5033, 0.0139], ["N", 0.0013, 0.8378, 0.0133], ["N", 0.9993, 0.3309, 0.0128], ["Ga", 0.1668, 0.6678, 0.0554], ["Ga", 0.3325, 0.0002, 0.0547], ["Ga", 0.1669, 0.1674, 0.0543], ["Ga", 0.3323, 0.4993, 0.0555], ["Ga", 0.4995, 0.8333, 0.0556], ["Ga", 0.4998, 0.3333, 0.0562], ["Ga", 0.6667, 0.6661, 0.057], ["Ga", 0.835, 0.0015, 0.0559], ["Ga", 0.6676, 0.1669, 0.0554], ["Ga", 0.8344, 0.5005, 0.0558], ["Ga", 0.0009, 0.8349, 0.0551], ["Ga", 1.0, 0.3325, 0.0549], ["N", 0.0, 0.5, 0.0696], ["N", 0.1667, 0.8333, 0.0696], ["N", 0.0, 0.0, 0.0696], ["N", 0.1667, 0.3333, 0.0696], ["N", 0.3333, 0.6667, 0.0696], ["N", 0.3333, 0.1667, 0.0696], ["N", 0.5, 0.5, 0.0696], ["N", 0.6667, 0.8333, 0.0696], ["N", 0.5, 0.0, 0.0696], ["N", 0.6667, 0.3333, 0.0696], ["N", 0.8333, 0.6667, 0.0696], ["N", 0.8333, 0.1667, 0.0696], ["Ga", 0.0, 0.5, 0.1116], ["Ga", 0.1667, 0.8333, 0.1116], ["Ga", 0.0, 0.0, 0.1116], ["Ga", 0.1667, 0.3333, 0.1116], ["Ga", 0.3333, 0.6667, 0.1116], ["Ga", 0.3333, 0.1667, 0.1116], ["Ga", 0.5, 0.5, 0.1116], ["Ga", 0.6667, 0.8333, 0.1116], ["Ga", 0.5, 0.0, 0.1116], ["Ga", 0.6667, 0.3333, 0.1116], ["Ga", 0.8333, 0.6667, 0.1116], ["Ga", 0.8333, 0.1667, 0.1116], ["N", 0.1667, 0.6667, 0.1254], ["N", 0.3333, 1.0, 0.1254], ["N", 0.1667, 0.1667, 0.1254], ["N", 0.3333, 0.5, 0.1254], ["N", 0.5, 0.8333, 0.1254], ["N", 0.5, 0.3333, 0.1254], ["N", 0.6667, 0.6667, 0.1254], ["N", 0.8333, 1.0, 0.1254], ["N", 0.6667, 0.1667, 0.1254], ["N", 0.8333, 0.5, 0.1254], ["N", 0.0, 0.8333, 0.1254], ["N", 1.0, 0.3333, 0.1254], ["Ga", 0.1667, 0.6667, 0.1674], ["Ga", 0.3333, 1.0, 0.1674], ["Ga", 0.1667, 0.1667, 0.1674], ["Ga", 0.3333, 0.5, 0.1674], ["Ga", 0.5, 0.8333, 0.1674], ["Ga", 0.5, 0.3333, 0.1674], ["Ga", 0.6667, 0.6667, 0.1674], ["Ga", 0.8333, 1.0, 0.1674], ["Ga", 0.6667, 0.1667, 0.1674], ["Ga", 0.8333, 0.5, 0.1674], ["Ga", 0.0, 0.8333, 0.1674], ["Ga", 1.0, 0.3333, 0.1674], ["N", 0.0, 0.5, 0.1812], ["N", 0.1667, 0.8333, 0.1812], ["N", 0.0, 0.0, 0.1812], ["N", 0.1667, 0.3333, 0.1812], ["N", 0.3333, 0.6667, 0.1812], ["N", 0.3333, 0.1667, 0.1812], ["N", 0.5, 0.5, 0.1812], ["N", 0.6667, 0.8333, 0.1812], ["N", 0.5, 0.0, 0.1812], ["N", 0.6667, 0.3333, 0.1812], ["N", 0.8333, 0.6667, 0.1812], ["N", 0.8333, 0.1667, 0.1812], ["Ga", 0.0, 0.5, 0.2232], ["Ga", 0.1667, 0.8333, 0.2232], ["Ga", 0.0, 0.0, 0.2232], ["Ga", 0.1667, 0.3333, 0.2232], ["Ga", 0.3333, 0.6667, 0.2232], ["Ga", 0.3333, 0.1667, 0.2232], ["Ga", 0.5, 0.5, 0.2232], ["Ga", 0.6667, 0.8333, 0.2232], ["Ga", 0.5, 0.0, 0.2232], ["Ga", 0.6667, 0.3333, 0.2232], ["Ga", 0.8333, 0.6667, 0.2232], ["Ga", 0.8333, 0.1667, 0.2232], ["N", 0.1667, 0.6667, 0.237], ["N", 0.3333, 1.0, 0.237], ["N", 0.1667, 0.1667, 0.237], ["N", 0.3333, 0.5, 0.237], ["N", 0.5, 0.8333, 0.237], ["N", 0.5, 0.3333, 0.237], ["N", 0.6667, 0.6667, 0.237], ["N", 0.8333, 1.0, 0.237], ["N", 0.6667, 0.1667, 0.237], ["N", 0.8333, 0.5, 0.237], ["N", 0.0, 0.8333, 0.237], ["N", 1.0, 0.3333, 0.237], ["H", 0.3333, 1.0, 0.2589], ["H", 0.1667, 0.1667, 0.2589], ["H", 0.3333, 0.5, 0.2589], ["H", 0.5, 0.8333, 0.2589], ["H", 0.6667, 0.6667, 0.2589], ["H", 0.6667, 0.1667, 0.2589], ["H", 0.8333, 0.5, 0.2589], ["H", 0.0, 0.8333, 0.2589], ["H", 1.0, 0.3333, 0.2589], ["O", 0.3672, 0.036, 0.9056], ["Nd", 0.1147, 0.3975, 0.783], ["O", 0.6943, 0.7722, 0.8245], ["O", 0.6919, 0.9743, 0.8583], ["O", 0.477, 0.8, 0.8325], ["Be", 0.5255, 0.3706, 0.9522], ["O", 0.7452, 0.2814, 0.8023], ["Be", 0.8669, 0.5945, 0.862], ["O", 0.1971, 0.6266, 0.7689], ["O", 0.8595, 0.8774, 0.8764], ["Be", 0.2298, 0.2205, 0.7266], ["O", 0.6, 0.4941, 0.7976], ["O", 0.822, 0.1289, 0.9585], ["O", 0.8207, 0.7799, 0.7588], ["Be", 0.751, 0.1693, 0.7816], ["Be", 0.2257, 0.1811, 0.7723], ["Be", 0.7673, 0.3921, 0.8819], ["O", 0.1695, 0.3733, 0.9571], ["O", 0.1318, 0.095, 0.7465], ["Be", 0.6195, 0.5311, 0.8975], ["O", 0.3623, 0.2787, 0.834], ["O", 0.3847, 0.5689, 0.782], ["Nd", 0.493, 0.4906, 0.7525], ["Nd", 0.9792, 0.2719, 0.9223], ["Nd", 0.4023, 0.0601, 0.7378], ["O", 0.3364, 0.143, 0.6428], ["Be", 0.4753, 0.8223, 0.7243], ["Nd", 0.8396, 0.6793, 0.7154], ["Be", 0.1731, 0.5313, 0.9488], ["O", 0.3958, 0.889, 0.7042], ["Nd", 0.1034, 0.9955, 0.6787], ["O", 0.7715, 0.9557, 0.9157], ["Nd", 0.3511, 0.449, 0.9208], ["O", 0.9084, 0.7293, 0.8452], ["Be", 0.8274, 0.4425, 0.6585], ["O", 0.3366, 0.6675, 0.647], ["O", 0.3824, 0.6425, 0.7231], ["O", 0.6864, 0.3426, 0.6431], ["Nd", 0.1757, 0.0119, 0.9319], ["O", 0.5216, 0.5091, 0.6435], ["O", 0.937, 0.1625, 0.877], ["O", 0.0859, 0.8233, 0.801], ["O", 0.9031, 0.475, 0.857], ["O", 0.8172, 0.1243, 0.6416], ["Nd", 0.0068, 0.3129, 0.6696], ["O", 0.4616, 0.8404, 0.7587], ["Nd", 0.8437, 0.6474, 0.7915], ["Nd", 0.1146, 0.1693, 0.8457], ["Be", 0.355, 0.6709, 0.7606], ["O", 0.8351, 0.1389, 0.7006], ["Nd", 0.5216, 0.6733, 0.6745], ["O", 0.9526, 0.958, 0.8213], ["Nd", 0.1941, 0.7043, 0.6823], ["O", 0.189, 0.8664, 0.6434], ["Be", 0.0525, 0.8855, 0.8274], ["O", 0.4604, 0.8191, 0.8914], ["O", 0.3714, 0.2127, 0.9589], ["O", 0.251, 0.3696, 0.7327], ["O", 0.1189, 0.4838, 0.7036], ["O", 0.8835, 0.917, 0.6983], ["O", 0.1414, 0.2075, 0.7949], ["O", 0.0701, 0.799, 0.6998], ["Be", 0.3354, 0.0027, 0.6426], ["Be", 0.6435, 0.8886, 0.8231], ["O", 0.8069, 0.6611, 0.9626], ["O", 0.8262, 0.4721, 0.6899], ["Nd", 0.6111, 0.049, 0.6782], ["O", 0.1404, 0.8247, 0.9582], ["O", 0.3258, 0.6524, 0.9599], ["O", 0.5238, 0.5153, 0.9617], ["O", 0.635, 0.2594, 0.8666], ["Be", 0.8282, 0.9833, 0.9497], ["Nd", 0.4853, 0.5707, 0.8289], ["Nd", 0.5234, 0.2548, 0.805], ["O", 0.9012, 0.2251, 0.7659], ["Nd", 0.9191, 0.0109, 0.7741], ["O", 0.5109, 0.001, 0.9602], ["O", 0.0235, 0.5037, 0.9604], ["O", 0.6254, 0.8777, 0.7066], ["Nd", 0.229, 0.7524, 0.8893], ["O", 0.5337, 0.3785, 0.9177], ["O", 0.1717, 0.6515, 0.8464], ["Be", 0.0487, 0.5016, 0.8452], ["O", 0.0351, 0.7843, 0.901], ["O", 0.2175, 0.2361, 0.8998], ["O", 0.9638, 0.9851, 0.6401], ["Nd", 0.5911, 0.1819, 0.9286], ["O", 0.5854, 0.5406, 0.7045], ["O", 0.3874, 0.2478, 0.765], ["Be", 0.826, 0.9842, 0.6454], ["O", 0.9816, 0.0102, 0.9578], ["Be", 0.5499, 0.9838, 0.777], ["Nd", 0.7975, 0.3231, 0.7306], ["Nd", 0.2723, 0.7901, 0.8046], ["O", 0.428, 0.0171, 0.7906], ["O", 0.6635, 0.6743, 0.9171], ["O", 0.8199, 0.3439, 0.9097], ["Nd", 0.5205, 0.8288, 0.9378], ["O", 0.629, 0.1252, 0.7563], ["O", 0.6948, 0.8239, 0.9639], ["O", 0.4701, 0.9984, 0.6395], ["Be", 0.8184, 0.0053, 0.8811], ["O", 0.3022, 0.1814, 0.7028], ["O", 0.4899, 0.5021, 0.8767], ["Nd", 0.7982, 0.2156, 0.8441], ["O", 0.6571, 0.3535, 0.9621], ["O", 0.8031, 0.5143, 0.751], ["O", 0.1337, 0.9645, 0.8566], ["Be", 0.9985, 0.847, 0.8739], ["O", 0.6913, 0.0096, 0.7978], ["O", 0.5771, 0.2029, 0.7048], ["O", 0.0512, 0.3742, 0.831], ["O", 0.1721, 0.5334, 0.9136], ["O", 0.6792, 0.85, 0.6428], ["O", 0.9737, 0.4844, 0.6439], ["Be", 0.8328, 0.8325, 0.8416], ["Nd", 0.5101, 0.3358, 0.6755], ["Be", 0.791, 0.9781, 0.7051], ["O", 0.1671, 0.309, 0.6438], ["Be", 0.6753, 0.6667, 0.9519], ["O", 0.7598, 0.5336, 0.8868], ["Nd", 0.4142, 0.2352, 0.8778], ["Be", 0.7644, 0.818, 0.9039], ["Nd", 0.9091, 0.5874, 0.9325], ["Be", 0.5353, 0.8628, 0.8627], ["Be", 0.2451, 0.4957, 0.7197]]}, "definitions": "The barrier for holes is the channel's valence edge less the insulator's, and that for electrons is the insulator's conduction edge less the channel's. By our own rule, the glass's valence edge passes over one filled level for every 20 anions, which in oxides usually puts it 0.2 to 0.7 eV under the highest, and with nitrogen can put it further. Its conduction edge passes over up to as many empty levels that are spread over fewer than ten atoms.", "run_times": ["r²SCAN and HSE06 on the channel's crystal in our DFT code (4 atoms): 11 s on 16 vCPUs (Intel Xeon).", "melt, quench and vibrations of the glass with PET-MAD, 6 runs (117 atoms): 1,978 to 2,668 s each on 4 vCPUs (AMD EPYC).", "r²SCAN relaxation of the glass in our DFT code, 6 runs (117 atoms): 189 to 383 s each on 16 vCPUs (AMD EPYC, Intel Xeon).", "levels of the glass in our DFT code, once with HSE06 and twice with dielectric-dependent PBE0, 6 runs (117 atoms): 188 to 441 s each on 16 vCPUs (AMD EPYC, Intel Xeon).", "melt and quench of the insulator on the channel with PET-MAD, 10 runs (294 atoms): 1,024 to 3,046 s each on 16 vCPUs (AMD EPYC).", "r²SCAN relaxation of the stack in our DFT code, 10 runs (384 atoms): 385 to 905 s each on 16 vCPUs (AMD EPYC, Intel Xeon)."]}